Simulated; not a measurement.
{"formula": "Ba2ZnS3", "space_group": "Pnma", "property": "surface energy and band edges", "of": {"face": "(1 0 0)", "termination": "Ba, with S at 0.58 Å and S at 1.49 Å beneath it as cut"}, "method": {"name": "r²SCAN+rVV10 on a slab, with HSE06 for the band edges that are marked so", "program": "dft", "known_error": "In our tests on ten faces, ionisation energies were on average 0.4 eV off in HSE06 and 0.8 in r²SCAN, and up to 1.1 and 1.7 too low (MgO), and seven faces' affinities 0.3 and 0.4 eV off on average, and up to 0.9 and 1.2; the surface energy is untested."}, "notes": ["Those differ slightly, which adds to the error of any difference between the runs, and can by itself fail a check.", "The band edges are the crystal's own, and leave out the face's states in the gap.", "The cut breaks 15.2 Ba–S (3.14 to 3.19 Å) bonds per nm², for the two new faces together.", "The slab is bare and stoichiometric. A learned potential (PET-OMat) chose its cut and starting positions, from which r²SCAN+rVV10 relaxed it, with its middle held. A reconstruction may have been missed.", "The remaining notes are on the crystal's structure and ground state.", "The gap in r²SCAN+rVV10 is typically 20 to 30% too narrow, by our tests."], "structure": {"cell": {"a": 12.024, "b": 4.188, "c": 12.596}, "sites": [["Ba", "4c", 0.0114, 0.25, 0.1741], ["Ba", "4c", 0.1732, 0.25, 0.5184], ["Zn", "4c", 0.2551, 0.25, 0.804], ["S", "4c", 0.1354, 0.25, 0.9474], ["S", "4c", 0.2759, 0.25, 0.2091], ["S", "4c", 0.44, 0.25, 0.8602]], "relaxed_in": "r²SCAN+rVV10", "starting_structure": "a measured one from the Crystallography Open Database", "slab": {"atoms": 48, "thickness_A": 24.0, "surface_cell": {"a": 4.19, "b": 12.6, "gamma": 90.0}}}, "values": {"surface_energy_J_per_m2": 0.84, "ionisation_energy_eV": 3.98, "electron_affinity_eV": 1.7, "ionisation_energy_hse06_eV": 4.32, "electron_affinity_hse06_eV": 1.41, "gap_at_face_eV": 1.83, "filled_surface_states_above_valence_top_eV": 0.25, "empty_surface_states_below_conduction_bottom_eV": 0.21, "tensile_surface_stress_averaged_over_directions_N_per_m": 0.3, "outer_atoms_move_out_from_slab_middle_A": {"Ba": -0.38}}, "ground_state": {"method": "r²SCAN+rVV10", "program": "dft", "energy_above_hull_meV_per_atom": 0, "magnetic_order": "none"}, "notes_on_the_results": {"notes": ["Another cut of this face gives 0.75 J/m²."]}, "run_times": {"this_property": ["The learned potential PET-OMat, first guess at the structure, which DFT may not use (24 atoms): 7 s on 4 vCPUs (Intel Xeon).", "The learned potential PET-OMat, screening and relaxations of candidate slabs, 3 runs (at most 128 atoms): from 30 s (1 face) to 3.5 min (14 faces) on 16 vCPUs (Intel Xeon), summing to 4.9 min.", "r²SCAN+rVV10 relaxation in a fixed cell, 8 runs (cell with vacuum): from 20 s (24 atoms, 8 k-points, 5 steps) to 2.1 min (48 atoms, 8 k-points, 5 steps) on 16 vCPUs, summing to 8.1 min.", "r²SCAN+rVV10 single point, 9 runs: from 14 s (24 atoms, 36 k-points) to 2.7 min (144 atoms, 4 k-points, cell with vacuum) on 16 vCPUs (AMD EPYC), summing to 7.3 min.", "r²SCAN+rVV10 single point, 6 runs (24 atoms): from 16 s (3 k-points, cell with vacuum) to 51 s (10 k-points, cell with vacuum) on 4 vCPUs (AMD EPYC), summing to 2.6 min.", "r²SCAN+rVV10 single point with band energies, 4 runs (cell with vacuum): from 67 s (48 atoms, 10 k-points, bands at 21 k-points) to 18 min (144 atoms, 4 k-points, bands at 12 k-points) on 16 vCPUs, summing to 22 min.", "r²SCAN+rVV10 single point with band energies, 2 runs (24 atoms, bands at 1 k-point): 18 s (12 k-points) and 27 s (24 k-points) on 4 vCPUs (AMD EPYC).", "HSE06 single point (24 atoms, 24 k-points): 36 s on 32 vCPUs (AMD EPYC).", "HSE06 single point (96 atoms, 1 k-point, cell with vacuum): 13 min on 32 vCPUs (AMD EPYC).", "HSE06 single point, 3 runs (24 atoms, 3 k-points, cell with vacuum): 1.8 to 2.3 min each on 16 vCPUs (AMD EPYC), summing to 6.0 min.", "Together these used 20 vCPU-hours.", "These runs were for 4 cuts of its faces together."]}}